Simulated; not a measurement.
{"formula": "HfMnNiAl5", "space_group": "I4mm", "property": "magnetic moments under pressure", "method": {"name": "r²SCAN, from cells of slightly less and more volume with the shape and atoms relaxed, at 0 K", "program": "dft", "known_error": "In our tests of r²SCAN on three strongly magnetic metals, the net moment's fall with pressure was within 12% of the measured one in two of them, but three times too small in YFe₂, and in 29 crystals whose d ln m/d ln V was 1 or more, another meta-GGA found no magnetic order in half, and typically differed by a factor of two in the rest."}, "notes": ["The values leave out spin–orbit coupling.", "The remaining notes are on the crystal's structure and ground state.", "r²SCAN can give a metal moments that are too large, or that the real one lacks, and can choose the wrong order."], "structure": {"cell": {"a": 3.987, "c": 14.912}, "sites": [["Hf", "2a", 0, 0, 0], ["Mn", "2a", 0, 0, 0.2406], ["Ni", "2a", 0, 0, 0.7548], ["Al", "2a", 0, 0, 0.4924], ["Al", "4b", 0, 0.5, 0.1386], ["Al", "4b", 0, 0.5, 0.354]], "relaxed_in": "r²SCAN", "starting_structure": "a calculated one from the Open Quantum Materials Database"}, "values": {"log_moment_slope_with_log_volume": 1.24, "hydrostatic_bulk_modulus_GPa": 119}, "ground_state": {"method": "r²SCAN", "program": "dft", "energy_above_hull_meV_per_atom": 60, "magnetic_order": "ferromagnetic"}, "notes_on_the_results": {"notes": ["With 2% less and more volume (steps of 0.02 in ln V), and the shape and atoms relaxed, in the same magnetic order, the pressure changes by +2.47 and −2.28 GPa, which is a bulk modulus of 119 GPa. Each 1% of volume changes a by 0.35% and c by 0.30%.", "The integral of the spin density's size, which is 0.51 μB per atom, changes by −2.60% when squeezed and by +2.35% when stretched, so d ln m/d ln V is 1.24. The net moment changes by −0.078 and +0.071 μB per formula unit."]}, "run_times": {"this_property": ["r²SCAN relaxation in a fixed cell, 5 runs (8 atoms, 800 k-points, spin-polarised): from 10 s (3 steps) to 29 s (5 steps) on 16 vCPUs (AMD EPYC), summing to 85 s."]}}